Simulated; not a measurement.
{"formula": "TlSbS2", "space_group": "P-1", "property": "formation and cohesive energy", "units": {"formation energy": "eV per atom", "cohesive energy": "eV per atom"}, "notes": ["The measured volume is a single paper's, mostly at room temperature, and other papers' can differ from it by 1 or 2%.", "These energies are for 0 K, without zero-point motion, and without spin–orbit coupling unless their method names it.", "The starting structure is a measured one from the Crystallography Open Database, with 16 atoms in the primitive cell.", "A method without structure_from relaxed the crystal itself. Its time sums all of its runs on this crystal, with any search of magnetic orders. A method with structure_from starts from that ground state, whose runs its time leaves out, and so does one with relaxed_again_from, which then relaxes the crystal by its own method. Runs on elements and free atoms, which many crystals share, are mostly left out too. Machines differ, so like runs' times can differ severalfold. K-points are counted before symmetry."], "calculated": {"the local density approximation": [{"method": "LDA", "program": "our DFT code", "notes": ["Its PAW files were made for PBE, and in tests two programs' LDA formation energies typically differed by 0.01 eV per atom, and by 0.02 in oxides."], "values": {"formation energy": -0.332}, "volume_above_measured_percent": -8.2, "vCPU_hours": 0.65, "longest_run": "Our DFT code, LDA single point (16 atoms, 24 k-points, spin-polarised): 79 s on 4 vCPUs (Intel Xeon)"}], "GGAs": [{"method": "BLYP", "program": "our DFT code", "values": {"formation energy": -0.387}, "volume_above_measured_percent": 32.9, "vCPU_hours": 0.52, "longest_run": "Our DFT code, BLYP single point (16 atoms, 24 k-points, spin-polarised): 51 s on 4 vCPUs (Intel Xeon)", "notes_on_the_results": {"notes": ["Its relaxed structure has space group P2/c."]}}, {"method": "PBE", "program": "VASP 6.6.1", "values": {"formation energy": -0.338}, "volume_above_measured_percent": 10.7}, {"method": "PBE", "program": "our DFT code", "values": {"formation energy": -0.344}, "volume_above_measured_percent": 10.6, "vCPU_hours": 0.5, "longest_run": "Our DFT code, PBE single point (16 atoms, 24 k-points, spin-polarised): 51 s on 4 vCPUs (Intel Xeon)"}, {"method": "PBEsol", "program": "our DFT code", "values": {"formation energy": -0.331}, "volume_above_measured_percent": -3.4, "vCPU_hours": 0.41, "longest_run": "Our DFT code, PBEsol single point (16 atoms, 24 k-points, spin-polarised): 50 s on 4 vCPUs (Intel Xeon)"}, {"method": "PBEsol", "program": "VASP 6.6.1", "values": {"formation energy": -0.325}, "volume_above_measured_percent": -3.4}, {"method": "revPBE", "program": "our DFT code", "values": {"formation energy": -0.341}, "volume_above_measured_percent": 52.7, "vCPU_hours": 0.64, "longest_run": "Our DFT code, revPBE single point (16 atoms, 24 k-points, spin-polarised): 79 s on 4 vCPUs (Intel Xeon)", "notes_on_the_results": {"notes": ["Its relaxed structure has space group P2/c."]}}, {"method": "RPBE", "program": "our DFT code", "values": {"formation energy": -0.356}, "volume_above_measured_percent": 46.4, "vCPU_hours": 0.8, "longest_run": "Our DFT code, RPBE single point (16 atoms, 24 k-points, spin-polarised): 79 s on 4 vCPUs (Intel Xeon)", "notes_on_the_results": {"notes": ["Its relaxed structure has space group P2/c."]}}], "GGAs with dispersion forces": [{"method": "BEEF-vdW", "program": "VASP 6.6.1", "values": {"formation energy": -0.392}, "volume_above_measured_percent": 15.8}, {"method": "optB86b-vdW", "program": "VASP 6.6.1", "values": {"formation energy": -0.377}, "volume_above_measured_percent": 0.3}, {"method": "optB88-vdW", "program": "VASP 6.6.1", "values": {"formation energy": -0.402}, "volume_above_measured_percent": 3.9}, {"method": "PBE+D3", "program": "our DFT code", "values": {"formation energy": -0.37}, "volume_above_measured_percent": -1.4, "vCPU_hours": 0.6, "longest_run": "Our DFT code, PBE+D3 single point (16 atoms, 24 k-points, spin-polarised): 78 s on 4 vCPUs (Intel Xeon)"}, {"method": "rev-vdW-DF2", "program": "VASP 6.6.1", "values": {"formation energy": -0.377}, "volume_above_measured_percent": 1.3}, {"method": "revPBE+D3", "program": "our DFT code", "caution": "Some of these results are doubtful; see the notes after them.", "values": {"formation energy": -0.391}, "volume_above_measured_percent": 4.4, "vCPU_hours": 0.57, "longest_run": "Our DFT code, revPBE+D3 single point (16 atoms, 24 k-points, spin-polarised): 52 s on 4 vCPUs (Intel Xeon)", "notes_on_the_results": {"notes": ["D3's coefficients change steeply with this crystal's size, which may have given it a false cell, energy, modulus or magnetic order."]}}, {"method": "rVV10", "program": "VASP 6.6.1", "values": {"formation energy": -0.385}, "volume_above_measured_percent": 4.9}, {"method": "vdW-DF-cx", "program": "VASP 6.6.1", "values": {"formation energy": -0.362}, "volume_above_measured_percent": -2.7}, {"method": "vdW-DF2", "program": "VASP 6.6.1", "caution": "Some of these results are doubtful; see the notes after them.", "values": {"formation energy": -0.453}, "volume_above_measured_percent": 20.0, "notes_on_the_results": {"notes": ["Its relaxation moved far from the starting structure, so its bonding may differ from the real crystal's."]}}, {"method": "vdW-DF3-opt2", "program": "VASP 6.6.1", "values": {"formation energy": -0.376}, "volume_above_measured_percent": 0.0}], "meta-GGAs": [{"method": "LAK", "program": "VASP 6.6.1", "caution": "Some of these results are doubtful; see the notes after them.", "values": {"formation energy": -0.478}, "volume_above_measured_percent": 15.6, "notes_on_the_results": {"notes": ["Its relaxation moved far from the starting structure, so its bonding may differ from the real crystal's."]}}, {"method": "MS2", "program": "VASP 6.6.1", "values": {"formation energy": -0.339}, "volume_above_measured_percent": 1.6}, {"method": "OFR2", "program": "VASP 6.6.1", "notes": ["In our tests this functional took one or more elements, which it isn't run on, to energies that seem too low by over 0.1 eV per atom. A compound could do the same."], "values": {"formation energy": -0.371}, "volume_above_measured_percent": -0.4}, {"method": "r²SCAN", "program": "our DFT code", "values": {"formation energy": -0.42, "cohesive energy": 3.05}, "volume_above_measured_percent": 4.9, "vCPU_hours": 0.46, "longest_run": "Our DFT code, r²SCAN relaxation (16 atoms, 100 k-points, 7 steps): 30 s on 16 vCPUs (AMD EPYC)"}, {"method": "r²SCAN", "program": "VASP 6.6.1", "values": {"formation energy": -0.421, "cohesive energy": 3.04}, "volume_above_measured_percent": 4.8}, {"method": "r²SCAN", "program": "ABINIT 10.8.3", "values": {"formation energy": -0.427}, "volume_above_measured_percent": 5.0}, {"method": "r²SCAN+D3", "program": "our DFT code", "values": {"formation energy": -0.423}, "volume_above_measured_percent": 0.8, "vCPU_hours": 0.4, "longest_run": "Our DFT code, r²SCAN+D3 single point with band energies (16 atoms, 24 k-points, bands at 15 k-points): 20 s on 4 vCPUs (Intel Xeon)"}, {"method": "r²SCAN+D4", "program": "our DFT code", "values": {"formation energy": -0.43}, "volume_above_measured_percent": 3.3, "vCPU_hours": 0.46, "longest_run": "Our DFT code, r²SCAN+D4 relaxation (16 atoms, 100 k-points, 5 steps): 25 s on 16 vCPUs (Intel Xeon)"}, {"method": "r²SCAN+rVV10", "program": "our DFT code", "values": {"formation energy": -0.419, "cohesive energy": 3.24}, "volume_above_measured_percent": 0.2, "vCPU_hours": 0.42, "longest_run": "Our DFT code, r²SCAN+rVV10 relaxation (16 atoms, 108 k-points, 4 steps): 17 s on 16 vCPUs (Intel Xeon)"}, {"method": "r²SCAN-L", "program": "VASP 6.6.1", "notes": ["In our tests this functional took one or more elements, which it isn't run on, to energies that seem too low by over 0.1 eV per atom. A compound could do the same."], "values": {"formation energy": -0.435}, "volume_above_measured_percent": 6.1}, {"method": "SCAN", "program": "VASP 6.6.1", "values": {"formation energy": -0.36}, "volume_above_measured_percent": 3.4}, {"method": "r²SCAN+rVV10, corrected for spin–orbit coupling", "program": "our DFT code", "structure_from": "r²SCAN+rVV10", "spin_orbit_shift_from": {"formation energy": "r²SCAN+rVV10+SOC in our DFT code"}, "values": {"formation energy": -0.377}, "vCPU_hours": 0.062, "longest_run": "Our DFT code, r²SCAN+rVV10+SOC single point with band energies (16 atoms, 18 k-points, bands at 15 k-points): 14 s on 16 vCPUs (AMD EPYC)"}, {"method": "r²SCAN, corrected for spin–orbit coupling", "program": "our DFT code", "structure_from": "r²SCAN", "spin_orbit_shift_from": {"formation energy": "r²SCAN+SOC in our DFT code"}, "values": {"formation energy": -0.377}, "vCPU_hours": 0.08, "longest_run": "Our DFT code, r²SCAN+SOC single point with band energies (16 atoms, 18 k-points, bands at 16 k-points): 18 s on 16 vCPUs (AMD EPYC)"}], "hybrid functionals": [{"method": "HSE06", "program": "our DFT code", "values": {"formation energy": -0.363}, "volume_above_measured_percent": 8.1, "vCPU_hours": 1.4, "longest_run": "Our DFT code, HSE06 relaxation (16 atoms, 18 k-points, 10 steps): 83 s on 16 vCPUs (AMD EPYC)"}, {"method": "HSE06", "program": "VASP 6.6.1", "caution": "Some of these results are doubtful; see the notes after them.", "values": {"formation energy": -0.355}, "volume_above_measured_percent": 10.7, "notes_on_the_results": {"notes": ["Its relaxation moved far from the starting structure, so its bonding may differ from the real crystal's."]}}, {"method": "HSE06+D3", "program": "our DFT code", "values": {"formation energy": -0.376}, "volume_above_measured_percent": -4.9, "vCPU_hours": 1.5, "longest_run": "Our DFT code, HSE06+D3 relaxation (16 atoms, 18 k-points, 9 steps): 1.8 min on 16 vCPUs (Intel Xeon)"}, {"method": "HSEsol", "program": "our DFT code", "values": {"formation energy": -0.352}, "volume_above_measured_percent": -1.3, "vCPU_hours": 6.3, "longest_run": "Our DFT code, HSEsol relaxation (16 atoms, 18 k-points, 11 steps): 17 min on 16 vCPUs (AMD EPYC)"}, {"method": "PBE0", "program": "our DFT code", "values": {"formation energy": -0.377}, "volume_above_measured_percent": 7.6, "vCPU_hours": 9.1, "longest_run": "Our DFT code, PBE0 relaxation (16 atoms, 18 k-points, 19 steps): 28 min on 16 vCPUs (Intel Xeon)"}, {"method": "r²SCAN0", "program": "our DFT code", "values": {"formation energy": -0.429}, "volume_above_measured_percent": 5.2, "vCPU_hours": 1.2, "longest_run": "Our DFT code, r²SCAN0 relaxation (16 atoms, 18 k-points, 9 steps): 85 s on 16 vCPUs (AMD EPYC)"}, {"method": "r²SCANh", "program": "our DFT code", "values": {"formation energy": -0.423}, "volume_above_measured_percent": 5.1, "vCPU_hours": 4.1, "longest_run": "Our DFT code, r²SCANh relaxation (16 atoms, 18 k-points, 8 steps): 8.9 min on 16 vCPUs (AMD EPYC)"}, {"method": "HSE06, corrected for spin–orbit coupling", "program": "our DFT code", "structure_from": "HSE06", "spin_orbit_shift_from": {"formation energy": "r²SCAN+SOC in our DFT code"}, "values": {"formation energy": -0.32}, "vCPU_hours": 1.4, "longest_run": "Our DFT code, HSE06+SOC single point with band energies (16 atoms, 12 k-points, bands at 2 k-points): 2.6 min on 32 vCPUs (AMD EPYC)"}]}, "without_a_value": [{"methods": ["B3LYP in our DFT code"], "why": "It ran, and gave no value of this that we count. Its report says: Elemental Sb couldn't be calculated in B3LYP, so there is no formation energy."}, {"methods": ["AM05 in VASP"], "why": "It ran, and gave no value of this that we count. Its report says: Elemental S couldn't be calculated in AM05, so there is no formation energy."}]}